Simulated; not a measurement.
{"formula": "Na3TlPa2Te6", "space_group": "C2/m", "property": "refractive index and optical absorption", "method": {"name": "r²SCAN+rVV10 by independent particles, moved to HSE06's gap, without excitons, local fields, phonons or spin–orbit coupling", "program": "dft", "known_error": "We have no test on magnets, and in our tests on 54 other crystals with direct gaps over 1.2 eV, it missed the refractive index measured below the gap by 3% on average."}, "notes": ["Spin–orbit coupling, which is left out, splits a partly filled f shell, and may change the gap and this spectrum markedly.", "The onsets share the error of HSE06's gap. We have no test on such magnets, and in our tests on four magnetic dioxides of actinides HSE06 missed the measured gap by 0.3 eV on average.", "The remaining notes are on the crystal's structure and ground state.", "Few compounds of Pa have been made, so a missing competing phase is likelier than usual.", "A partly filled 5f shell has several states in r²SCAN, and a calculation can end in one that is up to 0.1 eV per atom above the lowest, with another gap and another ranking of the magnetic orders.", "With moments on an open 5f shell, the gap in r²SCAN+rVV10 was typically one to two thirds of HSE06's in our tests, both without spin–orbit coupling, which may narrow them.", "With spin–orbit coupling a gap in r²SCAN+rVV10 is usually too narrow, so it needn't be nearer the real one than the gap without.", "r²SCAN+rVV10 can choose the wrong magnetic order, or give one to a crystal that really has none."], "caution": "Some of these results are doubtful; see the notes after them.", "values": {"refractive_index_at_long_wavelengths": 2.68, "electronic_permittivity": 7.17, "refractive_index_at_589_nm": 2.99, "refractive_index_at_589_nm_by_polarisation": {"at 35° from c": 2.74, "at 7° from b": 3.04, "at 46° from a": 3.19}, "birefringence_at_long_wavelengths": 0.27, "birefringence_at_589_nm": 0.452, "abbe_number": null, "onset_of_direct_absorption_at_1_per_μm_eV": 1.61, "onset_above_band_gap_eV": 0.53, "onset_of_direct_absorption_at_10_per_μm_eV": 2.73, "direct_absorption_at_589_nm_per_μm": 2.5, "efficiency_of_an_ideal_solar_cell_0.5_μm_thick_by_direct_absorption_percent": 18.3}, "structure": {"cell": {"a": 19.516, "b": 4.516, "c": 9.263, "beta": 100.79}, "sites": [["Na", "2a", 0, 0, 0], ["Na", "4i", 0.3453, 0, 0.6602], ["Tl", "2c", 0, 0, 0.5], ["Pa", "4i", 0.3368, 0, 0.1672], ["Te", "4i", 0.1711, 0, 0.0747], ["Te", "4i", 0.1765, 0, 0.6108], ["Te", "4i", 0.4901, 0, 0.23]], "relaxed_in": "r²SCAN+rVV10", "starting_structure": "a calculated one from the Alexandria database"}, "ground_state": {"method": "r²SCAN+rVV10", "program": "dft", "energy_above_hull_meV_per_atom": 46, "magnetic_order": "antiferromagnetic"}, "notes_on_the_results": {"notes": ["Every transition is moved up by 0.74 eV, which makes the least direct gap 1.44 eV, as in HSE06. The band gap in HSE06 is 1.08 eV, and without phonons nothing is absorbed between the two.", "The transition across r²SCAN+rVV10's least direct gap is forbidden or nearly so: its Kane energy 2|p|²/m is under 0.01 eV. The first transition at that point whose mean Kane energy is 1 eV or more lies 2.18 eV higher.", "Some polarisation reaches 1 per μm at 1.50 eV, and at 1.77 eV all of them do, a spread of 0.27 eV. The first polarisation lies at 48° from b and the last at 37° from c, 86° apart. In between, the strongest absorption falls back to 1.3 per μm, at 1.58 eV.", "Up to 8 eV, the mean ε₂, smoothed by 0.1 eV, has peaks of 8.8 at 3.7 eV and 11 at 5.5 eV.", "Light of 589 nm lies above the direct gap, so the index there is the real part of a complex one, which we haven't tested and which can change fast with the wavelength. The mean index rises by 0.2500 from 656 to 486 nm, for an Abbe number of 8.0, which doesn't count, since the crystal absorbs at or near those wavelengths.", "Sunlight (AM1.5G) offers 44.5 mA/cm² above the band gap of 1.08 eV, of which a film 500 nm thick on a mirror, with no reflection at its front, absorbs 25.6 by direct transitions. With only the radiative loss of a perfect absorber with that gap, a film's efficiency would be 18.3%. With so indirect a gap a real film also absorbs with a phonon's help, as silicon does, and could be far more efficient. That is as uncertain as the absorption near the edge.", "The shift exceeds the gap that it corrects, so the strength of the absorption near the edge is uncertain. Where that absorption is strong, the index is uncertain too, even at long wavelengths. In a magnet one shift for all transitions is crude, and those within an ion's own shell, which colour many such crystals, are missing. With Tl and Pa, spin–orbit coupling could lower the edge by anything from almost nothing to about 1.2 eV, and no value from this spectrum is corrected for that. If p, d or f levels of Tl, Pa and Te form a band edge, spin–orbit coupling mixes them, which can brighten a weak or forbidden transition, though not one that parity forbids, and can shrink the spread between polarisations. r²SCAN+rVV10 misplaces the f levels of Pa, so the transitions from or to them are unreliable.", "The remaining notes are on the crystal's structure and ground state.", "The ground state's moments on protactinium are the spins alone, without the orbital moments that spin–orbit coupling brings. The real moments on protactinium, and their order, may be quite different, or they may vanish.", "The ground state's band edges weren't searched for again with spin–orbit coupling, so its gap with that may be too wide."]}, "run_times": {"this_property": ["HSE06 single point with band energies, 2 runs (24 atoms, 12 k-points, bands at 6 k-points, spin-polarised): 28 to 74 min each on 32 vCPUs (Intel Xeon).", "PBEsol+U single point (24 atoms, 6 k-points, spin-polarised): 6.6 min on 16 vCPUs (Intel Xeon).", "PBEsol+U single point (24 atoms, 6 k-points, spin-polarised): 43 s on 4 vCPUs (Intel Xeon).", "PBEsol+U search for the lowest filling of the orbitals (24 atoms, 6 k-points, spin-polarised, light settings): 13 min on 4 vCPUs (Intel Xeon).", "r²SCAN+rVV10 single point with independent-particle optics, with its SCF unconverged, 2 runs (24 atoms, 60 k-points, spin-polarised): 19 min (1 k-point for the optics, 88 empty bands) and 28 min (185 empty bands) on 16 vCPUs (Intel Xeon).", "r²SCAN+rVV10 single point with independent-particle optics, 2 runs (24 atoms, 60 k-points, spin-polarised): 29 min (1 k-point for the optics, 88 empty bands) and 40 min (185 empty bands, k·p interpolation between the k-points) on 32 vCPUs.", "Together these used 106 vCPU-hours."]}}